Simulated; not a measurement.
{"formula": "Hf4IrAu", "space_group": "P4/mmm", "property": "relaxed structure and formation energy", "method": {"name": "r²SCAN", "program": "dft", "known_error": "On alloys and other crystals with few anions or none in our tests, it missed measured formation enthalpies by 0.05 eV per atom and volumes by 1.5% on average. Its competing phases and elements may have used any of our builds. Put on one zero, their energies agreed within 0.13 meV per atom in nine of ten, but about one magnetic run in fifty ended in another state."}, "notes": ["A learned potential took the relaxation's first steps, and DFT finished it. No distortion of lower symmetry was looked for, except any that an order of spins or orbitals brings, so the crystal may be unstable against one.", "The values with spin–orbit coupling rest on a further run, with no atom moved. All the others leave it out.", "The hull is built from a list of measured and predicted phases of these elements, in the same method. Most of those were relaxed by a learned potential and then loosely by DFT, which in a few left the potential's cell as it was.", "In our tests the cohesive energies of 22 transition metals missed by 0.4 eV per atom on average, and a compound carries its elements' errors in proportion.", "The states at the Fermi level are averaged over about 0.1 eV.", "A label such as Hf1 counts that element's sites, in the structure's order.", "The formation energy is relative to hcp Hf, fcc Ir and fcc Au.", "Our list of phases has no other structure of this formula, so none was compared."], "values": {"formation_energy_eV_per_atom": -0.587, "energy_above_hull_meV_per_atom": 50, "cohesive_energy_eV_per_atom": 6.59, "band_gap_eV": 0.0, "states_at_fermi_level_per_eV_per_atom": 0.5, "unenhanced_sommerfeld_coefficient_mJ_per_K2_per_mol_of_atoms": 1.17, "density_g_per_cm3": 15.64, "volume_Å3_per_atom": 19.53, "magnetic_order": "none", "formation_energy_with_spin_orbit_eV_per_atom": -0.596, "band_gap_with_spin_orbit_eV": 0.0, "states_at_fermi_level_with_spin_orbit_per_eV_per_atom": 0.47, "dimensions_of_bonding": 3, "is_polar": false, "nearest_neighbours_Å": {"Hf–Ir": 2.83, "Hf–Au": 2.96}, "neighbours": {"Hf1": "4 Au at 2.96 Å, 9 Hf (4 at 3.07, 4 at 3.24 and 1 at 3.77 Å) and 1 Ir at 3.71 Å", "Hf2": "4 Ir at 2.83 Å and 9 Hf (4 at 3.07, 4 at 3.24 and 1 at 3.33 Å)", "Ir": "8 Hf at 2.83 Å and 4 Ir at 3.24 Å", "Au": "8 Hf at 2.96 Å and 4 Au at 3.24 Å [cuboctahedron]"}, "lowest_mixture_of_other_formulas": [{"formula": "Hf2Au", "space_group": "I4/mmm", "share_of_atoms": 0.5, "formation_energy_eV_per_atom": -0.461, "structure_is_from": "the Materials Project"}, {"formula": "Hf2Ir", "space_group": "Pnma", "share_of_atoms": 0.5, "formation_energy_eV_per_atom": -0.812, "structure_is_from": "OQMD"}], "energy_above_that_mixture_meV_per_atom": 50}, "structure": {"cell": {"a": 3.237, "c": 11.183}, "sites": [["Hf", "2g", 0, 0, 0.3315], ["Hf", "2h", 0.5, 0.5, 0.1491], ["Ir", "1a", 0, 0, 0], ["Au", "1d", 0.5, 0.5, 0.5]], "relaxed_in": "r²SCAN", "before_relaxation": {"source": "a guess, made by putting other elements into a structure that a learned potential had relaxed, and scaling its cell", "space_group": "P4/mmm", "cell": {"a": 3.226, "c": 11.369}, "sites": [["Hf", "2g", 0, 0, 0.3268], ["Hf", "2h", 0.5, 0.5, 0.1476], ["Ir", "1a", 0, 0, 0], ["Au", "1d", 0.5, 0.5, 0.5]]}}, "notes_on_the_results": {"notes": ["No lower state came from starting with parallel or opposed spins."]}, "run_times": {"relaxation_and_ground_state": ["The learned potential PET-MAD, first guess at the structure, which DFT may not use (6 atoms): 17 s on 4 vCPUs (AMD EPYC).", "r²SCAN single point, 10 runs: from 8 s (6 atoms, 256 k-points, light settings) to 43 s (12 atoms, 128 k-points, spin-polarised, light settings) on 4 vCPUs (AMD EPYC), summing to 3.0 min.", "r²SCAN relaxation (6 atoms, 324 k-points, 5 steps): 13 s on 4 vCPUs (AMD EPYC).", "r²SCAN single point with band energies (6 atoms, 392 k-points, bands at 168 k-points): 21 s on 4 vCPUs (AMD EPYC).", "r²SCAN single point with density of states (6 atoms, 243 k-points, 1,944-point k-mesh for the density of states): 14 s on 4 vCPUs (AMD EPYC).", "r²SCAN+SOC single point with density of states (6 atoms, 243 k-points, 1,944-point k-mesh for the density of states): 25 s on 16 vCPUs (AMD EPYC).", "Together these used 23 vCPU-minutes."]}}